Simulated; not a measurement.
{"formula": "NbVF6", "space_group": "P-1", "property": "band gap", "method": {"name": "HSE06, without phonons or spin–orbit coupling", "program": "dft", "known_error": "In our tests on 44 magnetic insulators of 3d metals, HSE06 missed the measured gap, mostly an edge of absorption, by 0.7 eV on average, and was usually too wide."}, "notes": ["The least direct gap is taken within one spin.", "HSE06's band edges were sought on its k-mesh, at points where the ground state's bands lie at or near their edges, and where its own levels pointed to a narrower gap. So a place that symmetry doesn't fix is usually taken from those bands, and is only rough.", "HSE06 can hold up moments and open a false gap in a compound that is really a metal, as many with one d electron or a mixed valence are.", "An atomic sphere holds only a third to three quarters of a 4d or 5d ion's spin.", "Coordinates of k are in the reciprocal axes of the conventional cell.", "The remaining notes are on the crystal's structure and ground state.", "r²SCAN+U can choose the wrong magnetic order, or give one to a crystal that really has none."], "values": {"band_gap_eV": 1.75, "gap_type": "indirect", "valence_top_at": "Γ", "conduction_bottom_at": "near k = (0.5, 0.25, 0.25)", "least_direct_gap_eV": 1.8, "least_direct_gap_at": "zone-boundary point k = (0.5, 0, 0.5)", "sizes_of_the_largest_moments_within_atomic_spheres_μB": {"V": 2.24, "Nb": 0.54}}, "structure": {"cell": {"a": 5.246, "b": 5.258, "c": 5.531, "alpha": 64.71, "beta": 63.35, "gamma": 61.99}, "sites": [["Nb", "1a", 0, 0, 0], ["V", "1h", 0.5, 0.5, 0.5], ["F", "2i", 0.1474, 0.341, 0.7678], ["F", "2i", 0.2277, 0.8493, 0.2681], ["F", "2i", 0.3723, 0.7544, 0.7576]], "relaxed_in": "r²SCAN+U (U = 1 eV on V)", "starting_structure": "a calculated one from the Materials Project"}, "ground_state": {"method": "r²SCAN+U", "program": "dft", "energy_above_hull_meV_per_atom": 5, "band_gap_eV": 0.54, "magnetic_order": "ferromagnetic"}, "notes_on_the_results": {"notes": ["Both edges belong to the majority spin.", "The remaining notes are on the crystal's structure and ground state.", "The crystal's relaxation began in space group R-3 with 8 atoms in the primitive cell, and didn't keep that symmetry."]}, "run_times": {"this_property": ["HSE06 single point with band energies (8 atoms, 4×4×4 k-mesh, bands at 5 k-points, spin-polarised): 68 s on 16 vCPUs (AMD EPYC)."]}}